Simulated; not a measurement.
{"formula": "Pb2O3", "space_group": "P2_1/c", "property": "an insulator's band gap by Slater's half-occupation idea, a semilocal stand-in for GW", "method": {"name": "the DFT-1/2 method, starting from the crystal as relaxed in r²SCAN", "program": "VASP 6.6.1; Quantum ESPRESSO 7.5 for the free atoms' tabulated potentials", "run_in": "PBEsol-1/2", "in_general": "Ferreira, Marques and Teles's method (2008) adds to PBEsol the change in an atom's potential on losing half an electron, cut off to give the widest gap. It is self-consistent, without spin–orbit coupling. Against Tran and Blaha's measured gaps (2017), ours average 0.3 eV too wide for 32 semiconductors (at worst 1.0), and too narrow for five wide-gap oxides (0.5), seven wide-gap halides (1.0), and copper(I) oxide and halides (0.9). Quantum ESPRESSO's atomic code gives that change in the potential, and VASP the levels. Our own scripts trim the change, add it to the PAW data, choose the shells and radii, and find the band edges.", "caveats": ["Its base functional and its rule for d shells were kept here partly because the alternatives overshot measured gaps further, and this crystal may have been among those compared."]}, "notes": ["In plain PBEsol, the valence top's projection on the atoms' orbitals is 65% O p and 27% Pb s. Half an electron was taken from O 2p."], "caution": "Some of these results are doubtful; see the notes after them.", "values": {"band_gap_in_PBEsol-1/2_in_eV": 1.4, "excess_of_the_least_direct_gap_over_the_band_gap_in_PBEsol-1/2_in_eV": 0.21}, "structure": {"cell": {"a": 7.601, "b": 5.673, "c": 7.879, "beta": 113.02}, "sites": [["Pb", "4e", 0.0871, 0.2457, 0.1165], ["Pb", "4e", 0.3876, 0.7423, 0.8499], ["O", "4e", 0.0629, 0.0697, 0.3584], ["O", "4e", 0.1907, 0.5899, 0.551], ["O", "4e", 0.3677, 0.1272, 0.7621]], "relaxed_in": "r²SCAN", "starting_structure": "a calculated one from the Materials Project"}, "notes_on_the_results": {"notes": ["Band gap in PBEsol-1/2, by VASP, on the structure that r²SCAN gave: 1.40 eV, indirect, from a point near k = (0, 0.17, 0) to the zone-boundary point k = (0.5, 0, 0). The least direct gap is 1.61 eV, at a point near k = (0.18, 0, −0.16). Here k is in the reciprocal axes of the conventional cell.", "The radii were scanned on a coarser k-mesh, where plain PBEsol gives a gap of 1.14 eV. With O 2p's potential cut off at 1.12, 1.31 and 1.53 Å, the gap is 1.35, 1.40 and 1.30 eV, against 1.14 without it, so 1.27 Å was taken, at the peak of a curve through those. With Pb 6s's potential cut off at 1.26, 1.47 and 1.72 Å, the gap is 1.37, 1.37 and 1.37 eV, against 1.40 without it, so it was left out.", "With the correction, the projection is 55% O p and 38% Pb s at the valence top, and 44% O p and 43% Pb s at the conduction bottom. Both edges have much O p in them. The correction lowers all of a shell's orbitals alike, so the method is unreliable for such a gap.", "Band gap in r²SCAN itself, by our DFT code in the ground state: 1.41 eV, indirect, from a point near k = (0.06, 0.19, −0.06) to the zone-boundary point k = (0.5, 0, 0)."], "on_the_method": {"caveats": ["With the correction, the projection is 55% O p and 38% Pb s at the valence top, and 44% O p and 43% Pb s at the conduction bottom. Both edges have much O p in them. The correction lowers all of a shell's orbitals alike, so the method is unreliable for such a gap."]}}, "run_times": {"this_calculation": ["VASP, PBEsol-1/2 ground state and band-edge search, with the coarser runs that choose the correction (20 atoms, 36 k-points): 27 min on 16 vCPUs (Intel Xeon)."]}}